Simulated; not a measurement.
{"formula": "BaBiO3", "space_group": "C2/m", "property": "core-level shift in X-ray photoemission", "of": {"line": "Ba 3d", "reference": "barium, in space group 229"}, "method": {"name": "r²SCAN without spin–orbit coupling, with a core electron taken out of one atom in a supercell of 40 atoms, and the valence electrons relaxed (ΔSCF). Our own script subtracts the reference crystal's result", "program": "VASP 6.6.1, with our DFT code and pydefect 0.10.1 for a charged supercell's images", "known_error": "In our tests on 16 lines of oxides with a gap, 11 shifts were 0.4 to 1.5 eV above the measured ones, by 1.1 on average, and the others, which were Ti's and those of the narrow-gap Bi₂O₂Se, were up to 0.8 below them."}, "notes": ["The hole leaves the supercell charged. The screening part includes a correction of +0.28 eV for its periodic images, with the electrons' permittivity of 8.1 to 8.8 that our DFT code gives in r²SCAN.", "Counted from the valence band's top, as the known error's measurements of such crystals are too, a shift tells as much of that top as of the atom's charge. Counted from the Fermi level, as most spectra are, the line would lie higher by up to that top's real distance from the conduction band. The top is r²SCAN's, whose error differs between kinds of state, so a small shift between two crystals with unlike tops may be the functional's.", "A positive shift is a higher binding energy than the reference's. The initial-state part is from the level's depth in the ground state, and the screening part is positive where the hole is screened less well than in the reference. Satellites, vibrations and surfaces are left out.", "The level's depth is from the crystal's own cell, and the screening part from two runs of the supercell with the same settings, with the hole and without. There the hole's atom is a species of its own, and the others may have softer PAW files.", "The reference was calculated at its measured structure."], "caution": "The crystal's structure or ground state is in some doubt; see the notes after the results.", "structure": {"cell": {"a": 10.641, "b": 6.15, "c": 6.207, "beta": 125.33}, "sites": [["Ba", "4i", 0.2489, 0, 0.7425], ["Bi", "2a", 0, 0, 0], ["Bi", "2d", 0, 0.5, 0.5], ["O", "4i", 0.2606, 0, 0.1886], ["O", "8j", 0.0396, 0.2577, 0.3011]], "relaxed_in": "r²SCAN", "starting_structure": "a measured one from the Crystallography Open Database"}, "values": {"binding_energy_from_the_valence_band_top_eV": 779.28, "binding_energy_shift_eV": -1.22, "initial_state_part_eV": -2.82, "screening_part_eV": 1.6, "counted_from": "the valence band's top", "reference_counted_from": "the Fermi level"}, "ground_state": {"method": "r²SCAN", "program": "our DFT code", "energy_above_hull_meV_per_atom": 0, "magnetic_order": "none"}, "notes_on_the_results": {"notes": ["The remaining notes are on the crystal's structure and ground state.", "In r²SCAN, a gap as narrow as this crystal's is often half the real one, or less."]}, "run_times": {"this_property": ["Our DFT code, r²SCAN DFPT permittivity and Born charges with their ground state (10 atoms, 192 k-points, 726-point k-mesh for the density and further k-points of its own for the field's response): 1.8 min on 16 vCPUs (AMD EPYC).", "pydefect, image-charge correction: 2 s on 4 vCPUs (AMD EPYC).", "Its runs, timed or not, include those on its reference."]}}